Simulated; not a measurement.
{"formula": "BaMg2OsH8", "space_group": "P4_2/mmc", "property": "orbital make-up of the electronic states", "method": {"name": "r²SCAN, with Löwdin's projections of the states", "program": "our DFT code", "known_error": "In our tests on 61 crystals, our DFT code and VASP agreed within 0.05 eV on a centre and 1 point on a share nine times in ten, but another choice of orbitals often changes a share by 10 to 60% of itself, and typically moves a centre by 0.1 eV, or by 0.3 for an early metal's d and 0.7 for a metal's p."}, "notes": ["Our DFT code projects the states on free atoms' orbitals, made orthogonal by Löwdin's method, and our own script averages over energy, so counts and shares are approximate.", "A shell's centre is the mean energy of the middle 80% of its filled states, over all its element's atoms, and its marks are the means around their 10% and 90% points. Its count includes its share of the bonds, so a formally empty shell has one too.", "Energies are from the valence-band top, and states are counted down to −12 eV, or −17 for Ba 5p. A shell may have gaps between its marks, so its centre is a mean and needn't be a level. Weight in a distant band can pull a mark far out, and the centre too.", "The shares of the highest filled and the lowest empty state are means over any states that are degenerate with them. Those within 0.3 eV can differ, since a flatter band nearby can outweigh that state.", "The rest of the states lies in shells that aren't named, such as most elements' outer s, or in no orbital, as between the atoms. Most metals' empty p shells aren't projected on, so their neighbours' counts and shares take in part of that weight.", "The empty d shell of Ba is projected on for the shares, and not for the counts.", "The d shell of Ba is wide enough to take in part of the neighbours' states, so its weight in the filled states can be too high.", "These states are calculated without spin–orbit coupling, which would split Ba 5p and Os 5d.", "The remaining notes are on the crystal's structure and ground state.", "The gap in r²SCAN is typically 20 to 30% too narrow, by our tests."], "structure": {"cell": {"a": 4.964, "c": 10.809}, "sites": [["Ba", "2c", 0, 0.5, 0], ["Mg", "4i", 0, 0.5, 0.3604], ["Os", "2e", 0, 0, 0.25], ["H", "4g", 0, 0, 0.0936], ["H", "4k", 0.2498, 0.5, 0.5], ["H", "8n", 0.2436, 0.2436, 0.25]], "relaxed_in": "r²SCAN", "starting_structure": "a measured one from the Crystallography Open Database"}, "values": {"filled_shells": {"Ba 5p": {"electrons_per_atom": 6.0, "centre_eV": -12.03, "lower_mark_eV": -12.1, "upper_mark_eV": -11.2}, "Os 5d": {"electrons_per_atom": 7.6, "centre_eV": -1.3, "lower_mark_eV": -4.7, "upper_mark_eV": -0.1}, "H 1s": {"electrons_per_atom": 1.4, "centre_eV": -3.14, "lower_mark_eV": -5.7, "upper_mark_eV": -1.4}}, "shares_within_0.3_eV_of_the_valence_band_top_percent": {"Os 5d": 87, "H 1s": 8, "Ba 5d": 1, "the rest": 4}, "shares_within_0.3_eV_of_the_conduction_band_bottom_percent": {"Ba 5d": 49, "Os 5d": 33, "H 1s": 9, "the rest": 10}, "shares_of_the_highest_filled_state_percent": {"Os 5d": 76, "H 1s": 21, "Ba 5d": 1, "the rest": 2}, "shares_of_the_lowest_empty_state_percent": {"Ba 5d": 48, "Os 5d": 36, "H 1s": 8, "the rest": 8}}, "ground_state": {"method": "r²SCAN", "program": "our DFT code", "energy_above_hull_meV_per_atom": 0, "magnetic_order": "none"}, "notes_on_the_results": {"notes": ["The highest energy at which Ba 5p holds most of the states is −11.84 eV, and the next band begins 4.10 eV above that."]}, "run_times": {"this_property": ["Our DFT code, r²SCAN single point with density of states, 2 runs (24 atoms, 75 k-points, 605-point k-mesh for the density of states): 6 to 10 s each on 16 vCPUs (AMD EPYC).", "Of these, the runs added for the analysis of the shells (methods run: r²SCAN) used 96 vCPU-seconds.", "Of these, the runs added for the analysis of the band edges (methods run: r²SCAN) used 2.7 vCPU-minutes.", "A calculation may also rest on runs that weren't added for it."]}}